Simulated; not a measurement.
{"formula": "HfTiMoPt", "space_group": "F-43m", "property": "relaxed structure and formation energy", "method": {"name": "r²SCAN", "program": "dft", "known_error": "On alloys and other crystals with few anions or none in our tests, it missed measured formation enthalpies by 0.05 eV per atom and volumes by 1.5% on average. Its competing phases and elements may have used any of our builds. Put on one zero, their energies agreed within 0.13 meV per atom in nine of ten, but about one magnetic run in fifty ended in another state."}, "notes": ["A learned potential took the relaxation's first steps, and DFT finished it. No distortion of lower symmetry was looked for, except any that an order of spins or orbitals brings, so the crystal may be unstable against one.", "The values with spin–orbit coupling rest on a further run, with no atom moved. All the others leave it out.", "The hull is built from a list of measured and predicted phases of these elements, in the same method. Most of those were relaxed by a learned potential and then loosely by DFT, which in a few left the potential's cell as it was.", "In our tests the cohesive energies of 22 transition metals missed by 0.4 eV per atom on average, and a compound carries its elements' errors in proportion.", "The states at the Fermi level are averaged over about 0.1 eV.", "Our list of phases has no other structure of this formula, so none was compared."], "structure": {"cell": {"a": 6.427}, "sites": [["Hf", "4a", 0, 0, 0], ["Ti", "4b", 0.5, 0.5, 0.5], ["Mo", "4c", 0.25, 0.25, 0.25], ["Pt", "4d", 0.75, 0.75, 0.75]], "relaxed_in": "r²SCAN", "before_relaxation": {"source": "a calculated one from the Alexandria database", "space_group": "F-43m", "cell": {"a": 6.455}, "sites": [["Hf", "4a", 0, 0, 0], ["Ti", "4b", 0.5, 0.5, 0.5], ["Mo", "4c", 0.25, 0.25, 0.25], ["Pt", "4d", 0.75, 0.75, 0.75]]}}, "values": {"formation_energy_eV_per_atom": -0.656, "energy_above_hull_meV_per_atom": 52, "cohesive_energy_eV_per_atom": 6.25, "band_gap_eV": 0.0, "states_at_fermi_level_per_eV_per_atom": 0.37, "unenhanced_sommerfeld_coefficient_mJ_per_K2_per_mol_of_atoms": 0.88, "density_g_per_cm3": 12.94, "volume_Å3_per_atom": 16.6, "magnetic_order": "none", "formation_energy_with_spin_orbit_eV_per_atom": -0.664, "band_gap_with_spin_orbit_eV": 0.0, "states_at_fermi_level_with_spin_orbit_per_eV_per_atom": 0.35, "dimensions_of_bonding": 3, "is_polar": false, "nearest_neighbours_Å": {"Hf–Mo": 2.78, "Hf–Pt": 2.78, "Ti–Mo": 2.78}, "neighbours": {"Hf": "4 Mo at 2.78 Å, 4 Pt at 2.78 Å and 6 Ti at 3.21 Å", "Ti": "4 Mo at 2.78 Å, 4 Pt at 2.78 Å and 6 Hf at 3.21 Å", "Mo": "4 Ti at 2.78 Å, 4 Hf at 2.78 Å and 6 Pt at 3.21 Å", "Pt": "4 Hf at 2.78 Å, 4 Ti at 2.78 Å and 6 Mo at 3.21 Å"}, "lowest_mixture_of_other_formulas": [{"formula": "Hf3Ti2Pt3", "space_group": "P6_3/mcm", "share_of_atoms": 0.571, "formation_energy_eV_per_atom": -0.992, "structure_is_by_analogy": true}, {"formula": "TiMo4", "space_group": "R-3m", "share_of_atoms": 0.179, "formation_energy_eV_per_atom": -0.137, "structure_is_from": "OQMD"}, {"formula": "Ti2MoPt", "space_group": "Fm-3m", "share_of_atoms": 0.143, "formation_energy_eV_per_atom": -0.699, "structure_is_from": "the Materials Project"}, {"formula": "HfMo2", "space_group": "Fd-3m", "share_of_atoms": 0.107, "formation_energy_eV_per_atom": -0.166, "structure_is_from": "the Materials Project"}], "energy_above_that_mixture_meV_per_atom": 52}, "notes_on_the_results": {"notes": ["The formation energy is relative to hcp Hf, ω-Ti (lower in r²SCAN than its usual form), bcc Mo and fcc Pt.", "No lower state came from starting with parallel or opposed spins."]}, "run_times": {"relaxation_and_ground_state": ["The learned potential PET-MAD, first guess at the structure, which DFT may not use (4 atoms): 11 s on 4 vCPUs (AMD EPYC).", "r²SCAN single point, 7 runs: from 6 s (4 atoms, 8×8×8 k-mesh, light settings) to 23 s (8 atoms, 256 k-points, spin-polarised, light settings) on 4 vCPUs (AMD EPYC), summing to 81 s.", "r²SCAN relaxation, 2 runs (4 atoms, 4 steps): 8 s (8×8×8 k-mesh) and 21 s (15×15×15 k-mesh) on 4 vCPUs (AMD EPYC).", "r²SCAN single point with band energies (4 atoms, 9×9×9 k-mesh, bands at 132 k-points): 14 s on 4 vCPUs (AMD EPYC).", "r²SCAN single point with density of states (4 atoms, 13×13×13 k-mesh): 14 s on 4 vCPUs (AMD EPYC).", "r²SCAN+SOC single point with density of states (4 atoms, 13×13×13 k-mesh): 16 s on 16 vCPUs (AMD EPYC).", "Together these used 14 vCPU-minutes."]}}